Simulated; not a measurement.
{"material": "Ba(110) on Nb-ended Nb₂AlC(0001) (211 MAX structure)", "family": "metal films on conducting carbides and nitrides", "design": {"metal": "Ba(110)", "substrate": "Nb2AlC(0001):Nb"}, "interface": "Ba(110) on Nb-ended Nb₂AlC(0001) (211 MAX structure)", "metal_structure": "bcc", "model": "A clean film on a clean face, at 0 K. It is strained to a common cell with at least six of its atoms to a layer, and never to a smaller one or a multiple of that, even where the two lattices match, so it usually meets the face at many different sites. The work of adhesion is the work to part them, or twice the metal's surface energy if that is less. The contact angle follows from it by the Young–Dupré equation.", "method": "r²SCAN+rVV10 with PAW at 450 eV, in the DFT code. The learned potential PET-MAD searched for the face's reconstruction and the film's placing, and DFT relaxed the lowest that it found, with the ceramic's lower half held and the film's outer layers rigid. There is no dipole correction. Each material's crystal and surface energy, and an insulator's band edges, were calculated once beforehand, and aren't among this design's timed runs.", "check_against_measurements": {"summary": "The work of adhesion was compared with published wetting, mostly read at second hand (Samsonov 1980, Xiao 1996, Nicholas 1998, Frage 2002, and others). Nearly all is of liquid drops, whose works were divided by 0.78, the median ratio of the liquids' measured tensions to the calculated surface energies. Only six pairs on these crystals were scored, too few for a verdict. Changes between Ag, Cu, Co and Ni on TiN were 0.89 J/m² off, against 1.68 for predicting none. The one change of substrate was 2.7 J/m² off, against a single doubtful angle for Co on ZrN, so the least change is supported only for a change of metal. On TiN and TiC, Ag, Cu, Co and Sn came out 0.5 to 1.2 J/m² too high. Pairs that reacted in the laboratory or were disputed were left out, though some are allowed here, such as Co on TiC. The angle was not scored, and the height is unchecked. Those six are all on the rock salt structure. Two that were found later, Cu on Mo₂C and Ag on Ti₂SnC, were missed by 0.1 and 0.2 J/m². The second was calculated to wet fully, so its value is just twice silver's surface energy. The other structures are unchecked, as are films of Sb, Bi and compounds.", "properties": {"work of adhesion": {"bar": "missed, with an error in a change of 1.30 J/m² where at most 0.45 was allowed, on 4 independent changes where 8 were needed", "least_change_taken_as_resolved": "1.5 J/m²"}}}, "warnings": ["This face's ending names its highest atoms, or an ionic crystal's highest cation, which needn't make up its whole outer plane."], "work_of_adhesion_J_per_m2": 0.8, "work_to_part_J_per_m2": 1.92, "work_to_part_before_sides_relax_J_per_m2": 1.96, "work_to_part_by_PET_MAD_J_per_m2": 1.67, "given_back_as_sides_relax_J_per_m2": {"film": 0.03, "ceramic": 0.02}, "contact_angle_degrees": 0, "metal_surface_energy_J_per_m2": 0.4, "ceramic_surface_energy_mean_of_both_faces_J_per_m2": 2.66, "first_layer_above_highest_ceramic_atom_angstrom": 2.99, "first_layer_to_nearest_ceramic_atom": {"Ba–Nb": {"least_angstrom": 3.03, "mean_angstrom": 3.23, "film_atoms": 6, "film_atoms_near_the_least": 4, "near_means_within_angstrom": 0.35}, "Ba–C": {"least_angstrom": 4.3, "mean_angstrom": 4.4, "film_atoms": 6, "film_atoms_near_the_least": 6, "near_means_within_angstrom": 0.35}, "Ba–Al": {"least_angstrom": 7.69, "mean_angstrom": 7.8, "film_atoms": 6, "film_atoms_near_the_least": 6, "near_means_within_angstrom": 0.35}}, "in_the_top_angstrom_of_a_cell_of_the_bare_face": "1 Nb", "area_angstrom2": 108.1, "film_principal_strains": [0.0426, -0.0258], "angle_as_laid_between_film_shortest_in_plane_bond_and_face_shortest_repeat_degrees": 12.2, "k_mesh": [3, 2, 1], "crystals": ["Nb₂AlC is indexed in P63/mmc, with a = 3.099 Å, c = 13.924 Å, as DFT relaxed it. It started from the Materials Project's entry mp-996162, which PET-MAD relaxed first."], "structure_relaxed_by_PET_MAD": {"cell_angstrom": [[6.198, 5.368, 0.0], [-10.846, 8.051, 0.0], [0.0, 0.0, 36.269]], "elements": ["Nb", "Nb", "Nb", "Nb", "Nb", "Nb", "Nb", "Nb", "Nb", "Nb", "Nb", "Nb", "Nb", "C", "C", "C", "C", "C", "C", "C", "C", "C", "C", "C", "C", "C", "Nb", "Nb", "Nb", "Nb", "Nb", "Nb", "Nb", "Nb", "Nb", "Nb", "Nb", "Nb", "Nb", "Al", "Al", "Al", "Al", "Al", "Al", "Al", "Al", "Al", "Al", "Al", "Al", "Al", "Nb", "Nb", "Nb", "Nb", "Nb", "Nb", "Nb", "Nb", "Nb", "Nb", "Nb", "Nb", "Nb", "C", "C", "C", "C", "C", "C", "C", "C", "C", "C", "C", "C", "C", "Nb", "Nb", "Nb", "Nb", "Nb", "Nb", "Nb", "Nb", "Nb", "Nb", "Nb", "Nb", "Nb", "Al", "Al", "Al", "Al", "Al", "Al", "Al", "Al", "Al", "Al", "Al", "Al", "Al", "Ba", "Ba", "Ba", "Ba", "Ba", "Ba", "Ba", "Ba", "Ba", "Ba", "Ba", "Ba", "Ba", "Ba", "Ba", "Ba", "Ba", "Ba", "Ba", "Ba", "Ba", "Ba", "Ba", "Ba"], "positions_angstrom": [[-7.763, 6.254, 17.173], [-6.213, 8.923, 17.189], [0.01, 8.941, 17.176], [-4.633, 6.276, 17.194], [-3.072, 8.944, 17.174], [-3.106, 3.591, 17.164], [-1.547, 6.252, 17.15], [4.647, 6.252, 17.187], [-0.002, 3.571, 17.246], [1.55, 6.26, 17.193], [-4.65, 11.628, 17.174], [-9.291, 8.948, 17.158], [3.114, 3.556, 17.157], [-7.733, 8.034, 15.985], [-6.177, 10.709, 15.99], [-6.189, 5.372, 15.987], [-4.647, 8.06, 16.001], [-3.104, 10.723, 15.983], [-3.113, 5.373, 15.983], [-1.54, 8.065, 15.98], [-1.548, 2.67, 16.002], [0.016, 5.358, 15.996], [1.551, 8.042, 15.989], [-4.654, 13.406, 15.984], [1.542, 2.694, 15.998], [3.096, 5.365, 15.991], [-6.188, 7.154, 14.705], [-4.644, 9.835, 14.703], [-4.647, 4.47, 14.705], [-3.095, 7.16, 14.708], [-1.542, 9.845, 14.7], [-1.545, 4.468, 14.719], [0.0, 7.156, 14.708], [0.002, 1.785, 14.715], [1.552, 4.469, 14.71], [3.1, 7.152, 14.71], [-9.295, 7.153, 14.708], [-7.747, 9.836, 14.71], [4.646, 4.465, 14.709], [-7.746, 6.264, 12.45], [-6.198, 8.946, 12.453], [0.001, 8.946, 12.452], [-4.649, 6.263, 12.453], [-3.099, 8.948, 12.451], [-3.097, 3.576, 12.453], [-1.549, 6.26, 12.454], [4.649, 6.262, 12.455], [-0.001, 3.578, 12.456], [1.551, 6.259, 12.453], [-4.648, 11.628, 12.452], [-9.302, 8.947, 12.454], [3.093, 3.579, 12.453], [-6.198, 7.157, 10.206], [-4.648, 9.84, 10.206], [-4.648, 4.473, 10.206], [-3.099, 7.157, 10.206], [-1.55, 9.84, 10.206], [-1.55, 4.473, 10.206], [0.0, 7.157, 10.206], [0.0, 1.789, 10.206], [1.55, 4.473, 10.206], [3.099, 7.157, 10.206], [-9.297, 7.157, 10.206], [-7.747, 9.84, 10.206], [4.648, 4.473, 10.206], [-7.746, 8.052, 8.96], [-6.197, 10.736, 8.96], [-6.197, 5.368, 8.96], [-4.647, 8.052, 8.96], [-3.098, 10.736, 8.96], [-3.098, 5.368, 8.96], [-1.548, 8.052, 8.96], [-1.548, 2.684, 8.96], [0.001, 5.368, 8.96], [1.551, 8.052, 8.96], [-10.845, 8.052, 8.96], [1.551, 2.684, 8.96], [3.1, 5.368, 8.96], [-7.745, 6.263, 7.708], [-6.195, 8.947, 7.708], [0.003, 8.947, 7.708], [-4.646, 6.263, 7.708], [-3.096, 8.947, 7.708], [-3.096, 3.58, 7.708], [-1.547, 6.263, 7.708], [4.651, 6.263, 7.708], [0.003, 3.58, 7.708], [1.552, 6.263, 7.708], [-4.646, 11.631, 7.708], [-9.294, 8.947, 7.708], [3.102, 3.58, 7.708], [-6.198, 7.157, 5.5], [-4.648, 9.841, 5.5], [-4.648, 4.473, 5.5], [-3.099, 7.157, 5.5], [-1.549, 9.841, 5.5], [-1.549, 4.473, 5.5], [0.0, 7.157, 5.5], [0.0, 1.789, 5.5], [1.55, 4.473, 5.5], [3.099, 7.157, 5.5], [-9.297, 7.157, 5.5], [-7.747, 9.841, 5.5], [4.649, 4.473, 5.5], [3.402, 8.139, 20.127], [8.847, 9.504, 20.089], [-0.033, 10.873, 20.208], [4.995, 11.978, 20.062], [-3.574, 13.81, 20.086], [1.534, 14.969, 20.143], [6.142, 8.906, 23.633], [4.844, 4.896, 23.687], [2.554, 11.585, 23.694], [1.213, 7.565, 23.718], [-1.101, 14.261, 23.687], [-2.394, 10.245, 23.781], [3.69, 8.209, 27.227], [8.597, 9.55, 27.227], [0.075, 10.892, 27.227], [4.982, 12.234, 27.227], [-3.541, 13.576, 27.227], [1.366, 14.918, 27.227], [6.144, 8.88, 30.768], [4.852, 4.854, 30.768], [2.528, 11.563, 30.768], [1.237, 7.538, 30.768], [-1.087, 14.247, 30.768], [-2.378, 10.222, 30.768]]}, "structure_relaxed_by_DFT": {"cell_angstrom": [[6.198, 5.368, 0.0], [-10.846, 8.051, 0.0], [0.0, 0.0, 36.269]], "elements": ["Nb", "Nb", "Nb", "Nb", "Nb", "Nb", "Nb", "Nb", "Nb", "Nb", "Nb", "Nb", "Nb", "C", "C", "C", "C", "C", "C", "C", "C", "C", "C", "C", "C", "C", "Nb", "Nb", "Nb", "Nb", "Nb", "Nb", "Nb", "Nb", "Nb", "Nb", "Nb", "Nb", "Nb", "Al", "Al", "Al", "Al", "Al", "Al", "Al", "Al", "Al", "Al", "Al", "Al", "Al", "Nb", "Nb", "Nb", "Nb", "Nb", "Nb", "Nb", "Nb", "Nb", "Nb", "Nb", "Nb", "Nb", "C", "C", "C", "C", "C", "C", "C", "C", "C", "C", "C", "C", "C", "Nb", "Nb", "Nb", "Nb", "Nb", "Nb", "Nb", "Nb", "Nb", "Nb", "Nb", "Nb", "Nb", "Al", "Al", "Al", "Al", "Al", "Al", "Al", "Al", "Al", "Al", "Al", "Al", "Al", "Ba", "Ba", "Ba", "Ba", "Ba", "Ba", "Ba", "Ba", "Ba", "Ba", "Ba", "Ba", "Ba", "Ba", "Ba", "Ba", "Ba", "Ba", "Ba", "Ba", "Ba", "Ba", "Ba", "Ba"], "positions_angstrom": [[-7.752, 6.268, 17.148], [-6.205, 8.934, 17.142], [-0.008, 8.946, 17.141], [-4.652, 6.274, 17.144], [-3.09, 8.958, 17.151], [-3.105, 3.59, 17.124], [-1.542, 6.256, 17.114], [4.651, 6.262, 17.148], [0.004, 3.57, 17.163], [1.554, 6.267, 17.163], [-4.661, 11.639, 17.149], [-9.311, 8.958, 17.113], [3.11, 3.574, 17.121], [-7.75, 8.048, 15.926], [-6.196, 10.731, 15.926], [-6.199, 5.373, 15.922], [-4.646, 8.062, 15.934], [-3.103, 10.74, 15.936], [-3.104, 5.374, 15.929], [-1.552, 8.058, 15.924], [-1.547, 2.681, 15.927], [0.011, 5.359, 15.938], [1.546, 8.048, 15.936], [-4.654, 13.42, 15.914], [1.548, 2.693, 15.919], [3.098, 5.371, 15.929], [-6.194, 7.156, 14.671], [-4.648, 9.839, 14.68], [-4.652, 4.469, 14.675], [-3.101, 7.16, 14.673], [-1.549, 9.847, 14.669], [-1.543, 4.471, 14.677], [0.0, 7.155, 14.68], [-0.004, 1.79, 14.663], [1.549, 4.477, 14.672], [3.102, 7.16, 14.677], [-9.296, 7.151, 14.675], [-7.747, 9.836, 14.669], [4.644, 4.474, 14.666], [-7.745, 6.264, 12.433], [-6.197, 8.948, 12.435], [-0.0, 8.944, 12.435], [-4.649, 6.258, 12.434], [-3.098, 8.944, 12.435], [-3.095, 3.58, 12.435], [-1.549, 6.261, 12.434], [4.648, 6.262, 12.433], [-0.001, 3.58, 12.435], [1.55, 6.266, 12.437], [-4.648, 11.629, 12.435], [-9.296, 8.942, 12.431], [3.099, 3.574, 12.432], [-6.198, 7.157, 10.206], [-4.648, 9.84, 10.206], [-4.648, 4.473, 10.206], [-3.099, 7.157, 10.206], [-1.55, 9.84, 10.206], [-1.55, 4.473, 10.206], [0.0, 7.157, 10.206], [0.0, 1.789, 10.206], [1.55, 4.473, 10.206], [3.099, 7.157, 10.206], [-9.297, 7.157, 10.206], [-7.747, 9.84, 10.206], [4.648, 4.473, 10.206], [-7.746, 8.052, 8.96], [-6.197, 10.736, 8.96], [-6.197, 5.368, 8.96], [-4.647, 8.052, 8.96], [-3.098, 10.736, 8.96], [-3.098, 5.368, 8.96], [-1.548, 8.052, 8.96], [-1.548, 2.684, 8.96], [0.001, 5.368, 8.96], [1.551, 8.052, 8.96], [-10.845, 8.052, 8.96], [1.551, 2.684, 8.96], [3.1, 5.368, 8.96], [-7.745, 6.263, 7.708], [-6.195, 8.947, 7.708], [0.003, 8.947, 7.708], [-4.646, 6.263, 7.708], [-3.096, 8.947, 7.708], [-3.096, 3.58, 7.708], [-1.547, 6.263, 7.708], [4.651, 6.263, 7.708], [0.003, 3.58, 7.708], [1.552, 6.263, 7.708], [-4.646, 11.631, 7.708], [-9.294, 8.947, 7.708], [3.102, 3.58, 7.708], [-6.198, 7.157, 5.5], [-4.648, 9.841, 5.5], [-4.648, 4.473, 5.5], [-3.099, 7.157, 5.5], [-1.549, 9.841, 5.5], [-1.549, 4.473, 5.5], [0.0, 7.157, 5.5], [0.0, 1.789, 5.5], [1.55, 4.473, 5.5], [3.099, 7.157, 5.5], [-9.297, 7.157, 5.5], [-7.747, 9.841, 5.5], [4.649, 4.473, 5.5], [3.613, 8.142, 20.127], [8.666, 9.584, 20.129], [0.056, 10.797, 20.22], [4.835, 12.078, 20.108], [-3.346, 13.682, 20.122], [1.433, 15.007, 20.196], [6.144, 8.871, 23.778], [4.867, 4.818, 23.782], [2.542, 11.571, 23.847], [1.27, 7.517, 23.779], [-1.084, 14.205, 23.837], [-2.361, 10.196, 23.864], [3.696, 8.212, 27.327], [8.603, 9.554, 27.327], [0.081, 10.896, 27.327], [4.988, 12.238, 27.327], [-3.535, 13.58, 27.327], [1.372, 14.922, 27.327], [6.15, 8.883, 30.869], [4.858, 4.857, 30.869], [2.534, 11.567, 30.869], [1.243, 7.541, 30.869], [-1.081, 14.251, 30.869], [-2.372, 10.225, 30.869]]}, "work_of_adhesion_is_capped": "The calculated work to part is larger than the metal's own work of cohesion, so the work of adhesion is the latter. The work to part is the interface's, and a margin of under about 0.1 J/m² doesn't settle which would break first.", "run_times": ["search of a film's placings with PET-MAD (128 atoms): 81 s on 16 vCPUs (AMD EPYC).", "r²SCAN+rVV10 relaxation of a slab, 5 runs (24 to 128 atoms): 41 to 398 s each on 16 vCPUs (AMD EPYC, Intel Xeon)."]}